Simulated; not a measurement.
{"formula": "TmCuSb2", "space_group": "P4/nmm", "property": "Seebeck coefficient against doping and temperature", "of": {"carriers": "holes"}, "method": {"name": "Boltzmann equation at a constant relaxation time, on r²SCAN's bands with spin–orbit coupling", "program": "VASP 6.6.1 and BoltzTraP2 26.3.1", "known_error": "In our tests on six undoped semimetals at 300 K, it had the wrong sign in four, and missed the measured coefficients by 9 to 177 μV/K. In later tests with our DFT code on ScAs and WSi₂, whose bands overlap by over 1 eV, it had the right signs, and missed their small coefficients by up to 7 μV/K. Our only test on a doped crystal whose bands overlap by over 0.1 eV in r²SCAN was Cu₃SbSe₄, which is really a semiconductor, and there it missed measured coefficients by up to 340 μV/K."}, "notes": ["The bands are VASP's, with its own PAW files, since our DFT code can't give spin–orbit coupling with the PAW files that we made to hold 4f in the core. So their gap without the coupling can differ from the ground state's.", "Each mass is that of one parabolic band with as many holes and the same conductivity or Seebeck coefficient. Those are of the holes alone, and count the undoped crystal's own among them.", "The values without an axis are for grains of all orientations side by side.", "While one sign of carrier conducts, the coefficient depends on how the relaxation time changes with energy, and not on its length. The second set of values has scattering in proportion to the density of states, which in doped crystals missed measurements by more, nearly always falling short, and sometimes had the wrong sign. Among undoped semimetals it had the measured sign in CoSi, NbP, NbAs, TaAs and ScAs, but on r²SCAN's bands not in Fe₂VAl.", "Doping only moves the Fermi level in the static crystal's bands, which is crude at 10²¹ per cm³. Phonon drag and polarons are left out, and whether the crystal can be so doped or so heated isn't calculated.", "The remaining notes are on the crystal's structure and ground state.", "Tm is calculated as trivalent, with its 4f electrons held in the core, so their moment and levels are left out. Its PAW file is pslibrary's, regenerated with an added f projector that was set by agreement with VASP.", "The ground state's values with spin–orbit coupling are our DFT code's without it, plus the changes that VASP finds in r²SCAN, since our DFT code can't add it with our PAW files that hold 4f electrons in the core."], "caution": "Some of these results are doubtful; see the notes after them.", "values": {"seebeck_coefficient_microvolt_per_K": null}, "structure": {"origin_choice": 2, "cell": {"a": 4.23, "c": 9.919}, "sites": [["Tm", "2c", 0.25, 0.25, 0.252], ["Cu", "2a", 0.75, 0.25, 0], ["Sb", "2b", 0.75, 0.25, 0.5], ["Sb", "2c", 0.25, 0.25, 0.8384]], "relaxed_in": "r²SCAN", "starting_structure": "a calculated one from the Materials Project"}, "ground_state": {"method": "r²SCAN", "program": "our DFT code", "energy_above_hull_meV_per_atom": 16, "magnetic_order_without_4f_moments": "none"}, "notes_on_the_results": {"notes": ["The interpolation misses further points by about 15 meV, which is more than our check allows. So the figures are only a guide, and aren't counted as this crystal's values.", "The undoped crystal's own electrons and holes change the coefficient by 10 μV/K or more up to 10²¹ per cm³ at 300 K, up to 10²¹ at 600 K and up to 10²¹ at 900 K, and the second set's often at heavier doping and lower temperature too. Those values, of which some even have their sign reversed, hang on the overlap, and on giving electrons and holes the same relaxation time. r²SCAN can close a real gap.", "The bands have an overlap of 0.94 eV, against an overlap of 0.73 eV without spin–orbit coupling. A narrow gap or an overlap can change much with the method, and these results with it. The 4f electrons of Tm are held in the core. That leaves out their moments, which would scatter the carriers, and their levels, which may lie in the gap and trap them.", "Within 0.3 eV of their top, the valence bands have maxima at a point near k = (0.06, 0.06, 0) (4 valleys), at a point near k = (0.04, 0, 0.5) (4 valleys, 0.04 eV lower), at a point near k = (0.27, 0, 0.22) (8 valleys, 0.10 eV lower) and at a point near k = (0, 0, 0.25) (2 valleys, in one spin–orbit branch, 0.18 eV lower). Here k is in the reciprocal axes of the conventional cell. Valleys with a barrier of under 15 meV between them count as one. Where the coupling parts the spins, a valley that is named for a point may lie beside it.", "BoltzTraP2 interpolated the bands from 677 k-points that symmetry leaves distinct, and misses further points in and around the overlap by about 15 meV.", "If the real crystal has a gap, even HSE06 may leave it too narrow or closed, since the structure was relaxed without one, which can move the bonds that set it.", "The undoped values hang on the overlap, and the coefficient above all on the assumption that electrons and holes have the same relaxation time.", "No doping that was calculated gives the coefficient the carriers' own sign, so they have no power factor."]}, "run_times": {"this_property": ["VASP, r²SCAN single point, 2 runs (8 atoms): 85 s (32 k-points, light settings) and 6.3 min (256 k-points) on 4 vCPUs (AMD EPYC).", "VASP, r²SCAN single point with band energies (8 atoms, 256 k-points, bands at 85 k-points): 3.8 min on 16 vCPUs (AMD EPYC).", "VASP, r²SCAN+SOC single point with band energies, 4 runs (8 atoms, 294 k-points): from 19 min (bands at 40 k-points) to 77 min (bands at 264 k-points) on 16 vCPUs, summing to 3.6 h.", "BoltzTraP2, band interpolation and Boltzmann transport (8 atoms, 18 bands, 677 irreducible k-points): 22 s on 4 vCPUs (AMD EPYC).", "BoltzTraP2, band interpolation and search for valleys (8 atoms, 18 bands, 677 irreducible k-points): 17 s on 4 vCPUs (AMD EPYC).", "Together these used 59 vCPU-hours."]}}